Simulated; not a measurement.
{"formula": "Cu2AuAl2", "space_group": "C2/m", "property": "relaxed structure and formation energy", "method": {"name": "r²SCAN", "program": "our DFT code", "known_error": "On alloys and other crystals with few anions or none in our tests, it missed measured formation enthalpies by 0.05 eV per atom and volumes by 1.5% on average. Its competing phases and elements may have used any of our builds. Put on one zero, their energies agreed within 0.13 meV per atom in nine of ten, but about one magnetic run in fifty ended in another state."}, "notes": ["The values with spin–orbit coupling rest on a further run, with no atom moved. All the others leave it out. In our tests on six compounds, our DFT code and VASP differed by 0.01 eV per atom on average in the coupling's effect on the formation energy.", "The hull is built from a list of measured and predicted phases of these elements, in the same method. Most of those were relaxed by a learned potential and then loosely by DFT, which in a few left the potential's cell as it was.", "In our tests the cohesive energies of 22 transition metals missed by 0.4 eV per atom on average, and a compound carries its elements' errors in proportion.", "The states at the Fermi level are averaged over about 0.1 eV.", "The formation energy is relative to fcc Cu, fcc Au and fcc Al.", "Our list of phases has no other structure of this formula, so none was compared."], "caution": "Some of these results are doubtful; see the notes after them.", "structure": {"cell": {"a": 8.507, "b": 3.49, "c": 6.432, "beta": 133.43}, "sites": [["Cu", "4i", 0.19, 0, 0.5859], ["Au", "2a", 0, 0, 0], ["Al", "4i", 0.4121, 0, 0.2237]], "relaxed_in": "r²SCAN", "before_relaxation": {"source": "a calculated one from the Alexandria database", "space_group": "C2/m", "cell": {"a": 7.861, "b": 4.086, "c": 5.509, "beta": 125.66}, "sites": [["Cu", "4i", 0.1943, 0, 0.6], ["Au", "2a", 0, 0, 0], ["Al", "4i", 0.4049, 0, 0.2057]]}}, "values": {"formation_energy_eV_per_atom": -0.244, "energy_above_hull_meV_per_atom": 72, "cohesive_energy_eV_per_atom": 3.92, "band_gap_eV": 0.0, "states_at_fermi_level_per_eV_per_atom": 0.2, "unenhanced_sommerfeld_coefficient_mJ_per_K2_per_mol_of_atoms": 0.47, "density_g_per_cm3": 9.05, "volume_Å3_per_atom": 13.87, "magnetic_order": "none", "formation_energy_with_spin_orbit_eV_per_atom": -0.258, "band_gap_with_spin_orbit_eV": 0.0, "states_at_fermi_level_with_spin_orbit_per_eV_per_atom": 0.2, "dimensions_of_bonding": 3, "is_polar": false, "nearest_neighbours_Å": {"Cu–Al": 2.55, "Au–Al": 2.67}, "neighbours": {"Cu": "6 Al (5 at 2.55 to 2.69 and 1 at 3.12 Å), 3 Cu (1 at 2.60 and 2 at 2.62 Å) and 3 Au (2 at 2.73 and 1 at 2.91 Å)", "Au": "6 Al (4 at 2.67 and 2 at 2.72 Å) and 6 Cu (4 at 2.73 and 2 at 2.91 Å) [cuboctahedron]", "Al": "6 Cu (5 at 2.55 to 2.69 and 1 at 3.12 Å), 3 Au (2 at 2.67 and 1 at 2.72 Å) and 3 Al (1 at 2.75 and 2 at 2.83 Å)"}, "shortest_distances_of_other_pairs_Å": {"Au–Au": 3.49}, "lowest_mixture_of_other_formulas": [{"formula": "AuAl2", "space_group": "Fm-3m", "share_of_atoms": 0.36, "formation_energy_eV_per_atom": -0.483, "structure_is_from": "the Materials Project"}, {"formula": "Cu3Al", "space_group": "Pmmn", "share_of_atoms": 0.32, "formation_energy_eV_per_atom": -0.199, "structure_is_from": "the Materials Project"}, {"formula": "Cu2AuAl", "space_group": "Pmmn", "share_of_atoms": 0.32, "formation_energy_eV_per_atom": -0.245, "structure_is_by_analogy": true}], "energy_above_that_mixture_meV_per_atom": 72}, "notes_on_the_results": {"notes": ["DFT reaches this structure both by itself and after a learned potential has taken the relaxation's first steps. No distortion of lower symmetry was looked for, except any that an order of spins or orbitals brings, so the crystal may be unstable against one.", "The crystal's relaxation moved far from the starting structure.", "No lower state came from starting with parallel spins."]}, "run_times": {"relaxation_and_ground_state": ["The learned potential PET-MAD, first guess at the structure, which DFT may not use (5 atoms): 17 s on 4 vCPUs (AMD EPYC).", "Our DFT code, r²SCAN single point, 6 runs (5 atoms): from 9 s (500 k-points, light settings) to 23 s (1,296 k-points) on 4 vCPUs (Intel Xeon), summing to 1.7 min.", "Our DFT code, r²SCAN relaxation, 2 runs (5 atoms): 14 s (1,296 k-points, 6 steps) and 31 s (576 k-points, 15 steps) on 16 vCPUs.", "Our DFT code, r²SCAN relaxation, 2 runs (5 atoms, 240 k-points): 10 s (3 steps) and 23 s (11 steps) on 4 vCPUs (Intel Xeon).", "Our DFT code, r²SCAN single point with band energies (5 atoms, 672 k-points, bands at 814 k-points): 7 s on 16 vCPUs (AMD EPYC).", "Our DFT code, r²SCAN single point with density of states (5 atoms, 288 k-points, 2,304-point k-mesh for the density of states): 12 s on 16 vCPUs (Intel Xeon).", "Our DFT code, r²SCAN+SOC single point with density of states (5 atoms, 288 k-points, 2,304-point k-mesh for the density of states): 22 s on 16 vCPUs (AMD EPYC).", "Together these used 33 vCPU-minutes."]}}